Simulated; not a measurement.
{"formula": "AgBiF5", "space_group": "C2/c", "property": "a calculation that gave no result", "of": {"calculation": "magnetocrystalline anisotropy", "settings": {"functional": "r2SCAN", "self-consistent": false}}, "method": {"name": "magnetocrystalline anisotropy, for the crystal as relaxed in r²SCAN", "program": "dft"}, "notes": ["The remaining notes are on the crystal's structure and ground state.", "r²SCAN can choose the wrong magnetic order, or give one to a crystal that really has none."], "caution": "The crystal's structure or ground state is in some doubt; see the notes after the results.", "structure": {"cell": {"a": 9.547, "b": 6.978, "c": 8.515, "beta": 116.9}, "sites": [["Ag", "4e", 0, 0.468, 0.25], ["Bi", "4a", 0, 0, 0], ["F", "4e", 0, 0.1184, 0.25], ["F", "8f", 0.0183, 0.3073, 0.9545], ["F", "8f", 0.2421, 0.4655, 0.3611]], "relaxed_in": "r²SCAN", "starting_structure": "a calculated one from the Alexandria database"}, "ground_state": {"method": "r²SCAN", "program": "dft", "energy_above_hull_meV_per_atom": 124, "magnetic_order": "antiferromagnetic"}, "notes_on_the_results": {"notes": ["The anisotropy is not settled, since second variation couldn't be solved, and self-consistent runs alone aren't made for an order of so low a symmetry. The finest k-mesh has 64 points, with a smearing of 0.05 eV.", "The remaining notes are on the crystal's structure and ground state.", "Another structure of this formula, one from Alexandria in space group C2/c too but with its atoms arranged differently, lies 65 meV per atom below the crystal.", "Against the structure on which the magnetic orders were first compared, the lowest one's relaxation shifts atoms by up to 0.07 Å.", "Without a U, the gap in r²SCAN of a compound with moments on an open d shell can be several times too narrow."]}, "run_times": {"this_calculation": ["r²SCAN single point with force-theorem magnetic anisotropy, stopped by an error (14 atoms, 64 k-points, spin-polarised): 55 s on 16 vCPUs (AMD EPYC).", "r²SCAN single point (14 atoms, 64 k-points, spin-polarised): 92 s on 4 vCPUs (Intel Xeon).", "pymatgen, Ewald sums of magnetic dipoles: 2 s on 4 vCPUs (AMD EPYC).", "Together these used 21 vCPU-minutes."]}}